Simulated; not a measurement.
{"formula": "La2AlN3", "space_group": "C2/c", "property": "Seebeck coefficient against doping and temperature", "of": {"carriers": "electrons"}, "method": {"name": "Boltzmann equation at a constant relaxation time, on r²SCAN's bands with spin–orbit coupling", "program": "The DFT code and BoltzTraP2 26.3.1", "known_error": "In our only tests with gaps over 1 eV in r²SCAN, on three oxides and TiCoSb, whose gaps reach 2.2 eV, it fell short of all 14 measured coefficients, typically by a third. Our checks add no k-points between the lines that a note describes, so a value can occasionally be off by several times what they show, above all where many bands cross near an edge, as in a supercell."}, "notes": ["Each mass is that of one parabolic band with as many electrons and the same conductivity or Seebeck coefficient.", "The values without an axis are for grains of all orientations side by side. In so low a symmetry the axes are the conductivity's principal ones, which are found anew at each doping and temperature.", "While one sign of carrier conducts, the coefficient depends on how the relaxation time changes with energy, and not on its length. The second set of values has scattering in proportion to the density of states, which in doped crystals missed measurements by more, nearly always falling short, and sometimes had the wrong sign.", "The highest power factor is sought among the dopings of 10¹⁷ to 10²¹ per cm³ that give the coefficient the carriers' own sign, and leave the Fermi level within 0.5 eV of the gap.", "Doping only moves the Fermi level in the static crystal's bands, which is crude at 10²¹ per cm³. Phonon drag and polarons are left out, and whether the crystal can be so doped or so heated isn't calculated.", "The remaining notes are on the crystal's structure and ground state.", "The gap in r²SCAN is typically 20 to 30% too narrow, by our tests."], "values": {"net_doping_per_cm3": [1e+18, 1e+19, 1e+20, 1e+21], "seebeck_coefficient_microvolt_per_K": {"300 K": [-571, -374, -187, -58], "600 K": [-664, -466, -272, -104], "900 K": [-716, -517, -321, -139]}, "seebeck_coefficient_with_scattering_by_density_of_states_microvolt_per_K": {"300 K": [-522, -326, -142, -40], "600 K": [-610, -413, -220, -74], "900 K": [-664, -466, -271, -101]}, "seebeck_coefficient_by_axis_microvolt_per_K": {"best conducting": {"300 K": [-561, -364, -178, -62], "600 K": [-656, -459, -265, -110], "900 K": [-724, -526, -329, -144]}, "second": {"300 K": [-576, -379, -193, -56], "600 K": [-673, -475, -281, -101], "900 K": [-709, -511, -315, -134]}, "third": {"300 K": [-589, -391, -196, -49], "600 K": [-661, -462, -265, -97], "900 K": [-709, -510, -313, -136]}}, "conductivity_over_relaxation_time_1e18_per_ohm_m_s": {"300 K": [0.022, 0.22, 2.3, 22], "600 K": [0.023, 0.23, 2.3, 22], "900 K": [0.022, 0.22, 2.2, 21]}, "conductivity_over_relaxation_time_by_axis_1e18_per_ohm_m_s": {"best conducting": {"300 K": [0.031, 0.31, 3.1, 30], "600 K": [0.029, 0.29, 2.9, 29], "900 K": [0.028, 0.28, 2.8, 29]}, "second": {"300 K": [0.026, 0.26, 2.7, 28], "600 K": [0.028, 0.28, 2.8, 27], "900 K": [0.028, 0.28, 2.8, 26]}, "third": {"300 K": [0.0098, 0.099, 1.1, 9.2], "600 K": [0.011, 0.11, 1.1, 9.2], "900 K": [0.01, 0.1, 0.99, 9.0]}}, "undoped_seebeck_coefficient_microvolt_per_K": {"900 K": -549}, "undoped_seebeck_coefficient_with_scattering_by_density_of_states_microvolt_per_K": {"900 K": -954}, "undoped_seebeck_coefficient_by_axis_microvolt_per_K": {"best conducting": {"900 K": -655}, "second": {"900 K": -833}, "third": {"900 K": 96}}, "undoped_conductivity_over_relaxation_time_1e18_per_ohm_m_s": {"900 K": 4e-05}, "undoped_conductivity_over_relaxation_time_by_axis_1e18_per_ohm_m_s": {"best conducting": {"900 K": 4.8e-05}, "second": {"900 K": 4.5e-05}, "third": {"900 K": 2.8e-05}}, "undoped_carriers_of_each_sign_per_cm3": {"900 K": 1300000000000000.0}, "fermi_level_above_the_conduction_band_bottom_eV": {"300 K": [-0.1, -0.04, 0.03, 0.19], "600 K": [-0.27, -0.15, -0.02, 0.18], "900 K": [-0.45, -0.27, -0.08, 0.16]}, "conductivity_mass_in_electron_masses": {"300 K": [1.3, 1.3, 1.2, 1.3], "600 K": [1.2, 1.2, 1.2, 1.3], "900 K": [1.3, 1.3, 1.3, 1.3]}, "seebeck_mass_in_electron_masses": {"300 K": [1.8, 1.8, 1.8, 2.0], "600 K": [1.9, 1.9, 1.9, 1.9], "900 K": [1.9, 1.9, 1.9, 1.8]}, "highest_power_factor_over_relaxation_time_1e10_W_per_m_K2_s": {"300 K": 8.9, "600 K": 25, "900 K": 41}, "doping_at_that_power_factor_per_cm3": {"300 K": 3e+20, "600 K": 6e+20, "900 K": 8e+20}, "seebeck_coefficient_at_that_power_factor_microvolt_per_K": {"300 K": -121, "600 K": -136, "900 K": -152}, "gap_of_these_bands_eV": 2.04}, "structure": {"cell": {"a": 5.668, "b": 10.857, "c": 11.972, "beta": 92.86}, "sites": [["La", "8f", 0.2434, 0.1053, 0.425], ["La", "8f", 0.2438, 0.206, 0.8502], ["Al", "8f", 0.2363, 0.4994, 0.3347], ["N", "4e", 0, 0.5855, 0.25], ["N", "4e", 0, 0.9995, 0.25], ["N", "8f", 0.178, 0.3285, 0.369], ["N", "8f", 0.2213, 0.0984, 0.0341]], "relaxed_in": "r²SCAN", "starting_structure": "a calculated one from the Alexandria database"}, "ground_state": {"method": "r²SCAN", "program": "dft", "energy_above_hull_meV_per_atom": 0, "magnetic_order": "none"}, "notes_on_the_results": {"notes": ["The bands have a gap of 2.04 eV, against a gap of 2.05 eV without spin–orbit coupling. r²SCAN puts empty f bands too low and filled ones too high, so these results would be unreliable if the narrow f bands of La lay near a band edge, which this calculation doesn't tell.", "Within 0.3 eV of their bottom, the conduction bands have minima at the zone-boundary point k = (0, 1, 0) (one valley) and at the zone-boundary point k = (0, 1, 0) (one valley, 0.04 eV higher). Here k is in the reciprocal axes of the conventional cell. Valleys with a barrier of under 15 meV between them count as one. Where two bands cross, the interpolation can make the crossing look like a valley.", "The sums count the calculated bands' states within 1.2 eV of the band edges, with BoltzTraP2's limit on the Fermi function's argument (fd._FD_XMAX) set to 60. For the second set, our script finds the mean squared velocity at each energy in bins of 0.005 meV, on up to eight randomly shifted k-meshes.", "BoltzTraP2 interpolated the bands from 1,116 k-points that symmetry leaves distinct, and misses further points near the edges by about 1 meV. The crystal's lattice planes lie up to 12.0 Å apart, so each k-point near a band edge was put on a line of 16 across the zone, at right angles to those planes. As a check, the sums were repeated with lines of half as many, and with a Fourier series that is smoother from one line to the next, each time with other random shifts. That changes the given tables of Seebeck coefficients and conductivities by 5% or less, with a coefficient's size taken as at least 86 μV/K and at most 500.", "The undoped values hang on the gap, and the coefficient above all on the assumption that electrons and holes have the same relaxation time. At 900 K they hold only for a perfect crystal, since a real one's defects can outnumber so few carriers. At 300 and 600 K so few carriers cross the gap that they aren't given."]}, "run_times": {"this_property": ["r²SCAN+SOC single point with band energies, 3 runs (24 atoms, 30 k-points): from 33 s (bands at 52 k-points) to 4.2 min (bands at 143 k-points) on 16 vCPUs, summing to 5.5 min.", "r²SCAN+SOC single point with band energies, 4 runs (24 atoms, 30 k-points, bands at 230 k-points): 5.0 to 8.2 min each on 16 vCPUs (Intel Xeon), summing to 28 min.", "BoltzTraP2, band interpolation and Boltzmann transport, 3 runs (24 atoms, 23 bands): from 33 s to 47 s (both of those: 1,116 irreducible k-points) on 4 vCPUs (AMD EPYC), summing to 2.0 min.", "BoltzTraP2, band interpolation and search for valleys (24 atoms, 23 bands, 202 irreducible k-points): 3 s on 4 vCPUs (AMD EPYC).", "Together these used 8.9 vCPU-hours."]}}